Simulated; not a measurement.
{"molecule": "TiH2F", "what": "The cross section and rate for the ionisation of fluorodihydridotitanium by electrons, with its polarisability, in the gas", "formula": "H2FTi", "about": "Each species is calculated as one molecule in vacuum, in its lowest form found. Molecules are chosen to fill series, and some have never been made.", "series": ["The ions of MH2F, in the gas", "The ions of TiFX2, in the gas", "The ions of TiH2X, in the gas", "The ions of TiHₙF, in the gas", "The ions of TiH₃₋ₙFₙ, in the gas", "The ions of TiH2Fₙ, in the gas"], "method": {"structure": "The lowest form found of the neutral, a doublet, from starts that the learned potential OrbMol-v2 proposed. It was relaxed in ωB97X-D3(BJ), in PySCF.", "cross_section": "The binary-encounter-Bethe (BEB) model of Kim and Rudd (Phys. Rev. A 50, 3954), a formula with no fitted constant, on the binding and kinetic energies of Hartree–Fock orbitals from PySCF 2.15.1. Those are in def2-TZVP. The level with the largest share (98%) of the orbital that ωB97X-D3(BJ)'s ion lacks is moved to ωB97M-V's vertical ionisation energy, as is any that lies above that, and the others keep Hartree–Fock's energies, which are often too deep. The rates depend strongly on those levels, so they're rougher than the peak. It's the total over all the ions that a collision gives, but leaves out excitation followed by autoionisation. Orbitals of like energies are listed together. Atoms beyond Ne have that basis uncontracted, and SBKJC core potentials, after Huo and Kim (Chem. Phys. Lett. 319, 576). Ionisation from those cores is left out.", "on_G₀W₀'s_levels": "The same sum, on ωB97X-D3(BJ)'s orbitals in that basis, with their binding energies from PySCF's G₀W₀ (density-fitted, by analytic continuation), and with no level moved. Each estimates a band of the photoelectron spectrum, without spin–orbit coupling, though beyond about 20 eV a real band often breaks up into satellites. Levels that DFT puts deeper than 40 eV only keep DFT's energies, and are marked so. A level's make-up is Löwdin's, in the free atoms' orbitals. Each spin has levels of its own, which only roughly stand for the ion's multiplets.", "dipole_and_polarisability": "ωB97M-V without its VV10 term, in PySCF, with all electrons in x2c-TZVPPall and diffuse functions. The polarisability is the electronic part alone, from the dipole in small static fields."}, "checks_against_measurements": ["On 1 measured peak cross section of a transition metal's compound, BEB on Hartree–Fock's levels is off by 0.30 Å² (2.0%), but that is too few to judge. BEB on G₀W₀'s levels is off by 9.7%.", "The rates, and the cross sections away from the peak, aren't checked.", "On 23 measured first photoelectron bands of transition metals' compounds (mostly closed shells), G₀W₀ is off by a mean of 0.25 eV (2.6%) and at most 0.7 eV, which passes the limit of 5% that was set beforehand. Their deeper levels aren't checked.", "On 16 measured polarisabilities (of hydrides, halides, three metallocenes and OsO4), ωB97M-V is off by a mean of 0.31 Å³ (3.6%), which passes the limit of 6% that was set beforehand, as do its trends. It had no case like this one, so this counts as unchecked."], "doubts": ["Some of these results are doubtful; see the notes after them."], "vertical_ionisation_energy_eV": {"ωB97M-V": 9.19, "PBE0-D3(BJ)": 9.13, "r²SCAN-D4": 8.92, "B2GP-PLYP-D3(BJ)": 9.17, "CCSD(T)": 9.1}, "Hartree–Fock_orbitals_[binding_eV,kinetic_eV,electrons]": [[11.2, 23.2, 1], [11.3, 26.0, 1], [12.0, 17.3, 2], [13.6, 111.5, 1, "moved to the ionisation energy"], [17.3, 80.1, 4], [18.0, 85.8, 2], [41.6, 107.5, 2], [49.7, 65.9, 2], [52.1, 65.5, 2], [53.2, 66.2, 2], [80.8, 37.2, 1], [82.8, 37.2, 1], [714.8, 1013.4, 2]], "BEB_cross_section_Å²": {"10 eV": 0.0255, "12 eV": 0.185, "15 eV": 0.973, "20 eV": 2.17, "30 eV": 3.84, "50 eV": 5.07, "70 eV": 5.41, "100 eV": 5.38, "200 eV": 4.5, "500 eV": 2.8, "1000 eV": 1.74}, "its_peak": {"eV": 80, "Å²": 5.44}, "BEB_rate_coefficient_for_Maxwellian_electrons_m³_per_s": {"kT = 2 eV": {"value": 1.4e-16, "with_the_methods'_highest_and_lowest_ionisation_energies": [1.4e-16, 1.5e-16]}, "kT = 3 eV": {"value": 1.2e-15, "with_the_methods'_highest_and_lowest_ionisation_energies": [1.2e-15, 1.2e-15]}, "kT = 5 eV": {"value": 7.8e-15, "with_the_methods'_highest_and_lowest_ionisation_energies": [7.8e-15, 7.9e-15]}, "kT = 10 eV": {"value": 3.9e-14, "with_the_methods'_highest_and_lowest_ionisation_energies": [3.9e-14, 3.9e-14]}}, "on_G₀W₀'s_levels": {"G₀W₀_levels_[binding_eV,kinetic_eV,electrons,make-up]": [[9.3, 106.2, 1, "93% Ti 3d"], [10.5, 29.7, 1, "71% H 1s, 22% Ti 3d"], [10.6, 32.9, 1, "68% H 1s, 24% Ti 3d"], [11.3, 20.5, 2, "62% H 1s, 23% Ti 4s"], [15.3, 81.4, 4, "92% F 2p"], [15.8, 87.9, 2, "89% F 2p"], [35.9, 109.3, 2, "90% F 2s"], [43.7, 65.1, 2, "100% Ti 3p", "DFT's"], [45.3, 65.0, 4, "97% Ti 3p", "DFT's"], [70.0, 36.8, 2, "98% Ti 3s", "DFT's"], [673.5, 1012.9, 2, "100% F 1s", "DFT's"]], "BEB_cross_section_Å²": {"10 eV": 0.0229, "12 eV": 0.345, "15 eV": 1.16, "20 eV": 2.56, "30 eV": 4.31, "50 eV": 5.64, "70 eV": 6.03, "100 eV": 6.01, "200 eV": 5.02, "500 eV": 3.11, "1000 eV": 1.93}, "its_peak": {"eV": 82, "Å²": 6.07}, "BEB_rate_coefficient_for_Maxwellian_electrons_m³_per_s": {"kT = 2 eV": 1.9e-16, "kT = 3 eV": 1.5e-15, "kT = 5 eV": 9.2e-15, "kT = 10 eV": 4.5e-14}, "agreement": "Its first level, at 9.28 eV, is 1% above ωB97M-V's vertical ionisation energy. Its peak is 12% above that on Hartree–Fock's levels, and its rate at kT = 3 eV is 24% above theirs."}, "in_ωB97M-V": {"dipole_moment_D": 0.21, "mean_polarisability_Å³": 6.45}, "atoms_in_ωB97X-D3(BJ)_Å": "Ti 0.000 0.000 0.000; H 0.393 1.035 -1.335; H 1.235 -0.267 1.188; F -1.596 -0.753 0.142", "notes_on_the_results": {"doubts": ["In ωB97M-V, TiH2F slid away from the electronic state that it started in."]}, "run_times": ["ωB97X-D3(BJ) relaxations of a neutral species, with its vibrations, and its single points in four functionals and with spin–orbit coupling, and its ions at that structure, its Hartree–Fock orbitals and its dipole in small fields, in PySCF (4 atoms): 251 s on 4 vCPUs (AMD EPYC).", "ωB97X-D3(BJ) single points of a neutral and its cation, with the neutral's Hartree–Fock orbitals and G0W0 levels, in PySCF (4 atoms): 35 s on 4 vCPUs (AMD EPYC)."]}